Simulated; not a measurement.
{"formula": "DyCuSn", "space_group": "P6_3/mmc", "property": "Mössbauer parameters", "of": {"nucleus": "119Sn"}, "method": {"name": "r²SCAN", "program": "our DFT code", "known_error": "In our tests its isomer shifts missed 27 measured ones by 0.12 mm/s on average, and its splittings were typically a quarter off, and too large for tin(II)."}, "notes": ["The parameters are for atoms at rest. Velocities are for the γ ray of 23.87 keV. The splitting has the sign of eQVzz, for the excited level's tabulated quadrupole moment Q of −132 mb (Stone, IAEA, INDC(NDS)-0833, 2021).", "The isomer shift is against CaSnO₃ or SnO₂, from the density at the nucleus by a straight line that is fitted to the measured shifts of 27 sites. How well it ranks similar crystals hasn't been tested. Any hyperfine field from the 4f moments of Dy is left out.", "Spin–orbit coupling is left out, which can move the gradients at and beside Sn. In our tests it moved some heavy elements' by next to nothing, and Bi's in Bi₂Se₃ by over half.", "The remaining notes are on the crystal's structure and ground state.", "A real form can lie above another if it is made at high pressure or temperature. DFT can also misrank two forms, as r²SCAN puts rutile above anatase, and hcp Co above bcc.", "Dy is calculated as trivalent, with its 4f electrons held in the core, so their moment and levels are left out. Its PAW file is pslibrary's, regenerated with an added f projector that was set by agreement with VASP.", "The ground state's values with spin–orbit coupling are our DFT code's without it, plus the changes that VASP finds in r²SCAN, since our DFT code can't add it with our PAW files that hold 4f electrons in the core."], "structure": {"cell": {"a": 4.466, "c": 7.507}, "sites": [["Dy", "2a", 0, 0, 0], ["Cu", "2c", "1/3", "2/3", 0.25], ["Sn", "2d", "1/3", "2/3", 0.75]], "relaxed_in": "r²SCAN", "starting_structure": "a calculated one from the Materials Project"}, "values": {"sites": {"Sn": {"isomer_shift_mm_per_s": 1.64, "quadrupole_splitting_mm_per_s": -0.27, "Vzz_1e21_V_per_m2": 3.23, "asymmetry": 0, "Vzz_axis": "along c"}}}, "ground_state": {"method": "r²SCAN", "program": "our DFT code", "energy_above_hull_meV_per_atom": 52, "magnetic_order_without_4f_moments": "none"}, "notes_on_the_results": {"notes": ["By Löwdin's projections, Sn's valence shell holds 1.36 s and 3.46 p electrons, of which the p orbital along the axis of Vzz holds 1.17 electrons, and the two across it 1.15 each on average. These counts move charge from anions to cations, so they compare only between sites with like neighbours, and to about 0.03 electron. In our tests an imbalance of under 0.2 electron followed the gradient poorly. In a few test crystals an s electron was worth about +3.6 mm/s of shift, and a p electron −0.4.", "The remaining notes are on the crystal's structure and ground state.", "The crystal lies 52 meV per atom above another structure of this formula, one from the Materials Project in space group P6_3mc."]}, "run_times": {"this_property": ["Our DFT code, r²SCAN single point with electric field gradients, 2 runs (6 atoms): 15 s (1,764 k-points) and 30 s (3,564 k-points) on 4 vCPUs (AMD EPYC).", "Our DFT code, r²SCAN single point (6 atoms, 847 k-points): 12 s on 4 vCPUs (AMD EPYC).", "Together these used 3.8 vCPU-minutes."]}}